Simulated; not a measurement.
{"step": "SiH3N(CH3)2* → N(CH3)2* + SiH3*", "covered_by": "PF3*, 6 in the cell, or 3.8 a nm²", "face": "IrSi(011)", "about": "Part of a network of reactions for the thermal atomic layer deposition of IrSi on itself. The slab was cut from the crystal at rev-vdW-DF2's lattice (a = 5.556, b = 3.295, c = 6.265 Å), and is 7.4 Å thick, with its lowest 50% of atoms held and Si outermost. In rev-vdW-DF2 it had the lowest surface energy, by only 1 to 3%, of 38 endings of 9 low-index faces that aren't polar, each in its smallest cell, at chemical potentials midway between those of the film's equilibria with its two neighbouring solids. In rev-vdW-DF2's tests of this slab with Cl, CO and an adatom, a finer k-mesh than the energies' moved an energy of adsorption by up to 0.03 eV (1.6%), and more held layers by 0.07 eV (4.1%), where the percentages are of those energies' mean size.", "method": "Plane-wave PAW DFT in our DFT code. rev-vdW-DF2 made the structures and vibrations, from starts that learned potentials proposed, and r²SCAN+rVV10, optB88-vdW and RPBE are single points on those structures. optB88-vdW is close kin to rev-vdW-DF2, so their agreement shows little. RPBE has no dispersion, so it binds large fragments too weakly, to the slab and to each other. A star marks what is adsorbed. Energies are electronic, with no zero-point energy unless they say so. PET-MAD ran with D3 dispersion. The slab is Ir48Si48, with its lowest 48 atoms held, in a cell of 1.57 nm² by 27.5 Å, with a dipole correction. Its k-mesh is 2×2 shifted for structures and 2×2 shifted for energies, which are extrapolated from a Gaussian smearing of 0.2 eV. Each energy had a search for lower electronic states. rev-vdW-DF2's also tested for a magnet, and the other methods have spin only where it found one. In a bond or a structure the slab's atoms are marked (s) and the layer's (l), and z is from the slab's highest atom under the layer alone. Atoms count as bonded within 1.22 times the sum of their covalent radii plus 0.1 Å, and hollows of different stacking aren't told apart. Wavenumbers are with the slab held still, so by the reduced mass the stretch of a bond to one of its atoms is too low, by up to about half where that atom is much the lighter. The layer is held still too, so the stretch of a heavy atom's bond to one of its light atoms can be several times too low. The layer's copies are spectators, and whatever the equation names is added to them. Every structure has that same count, which stay whole on the slab but are arranged anew, and its energy is taken against the layer alone, as its own search arranged it, which needn't be the lowest way. What is added can squeeze the spectators into the rest of a small cell, which can cost more than on a wide face at this coverage. Only a metal atom that is added, bare or in a complex, may bond to spectators, and not if one of its ligands is their like. Any other bond to one counts as another species, and so as another step. Whether such a layer would form, or last at a process's temperature, isn't tested here. Each reactant and product is at its lowest found, in a cell of its own with the whole layer. But SiH3N(CH3)2* was sought by landing the free molecule, so a lower form may lie behind a barrier. A path may pass through such a form, and the values still count from the given one.", "the_layer_alone_in_rev-vdW-DF2": {"copies_by_their_bonds": {"P to 1 Ir": 6}}, "search": "The learned potential PET-MAD began 36 scans and 80 guesses with the bonds half made, tried tops in 80 further arrangements of the spectators, and refined the lowest. DFT tried 3 of its lowest paths, and a lower one may exist. Moves between sites, of the spectators too, are taken to be faster than the step.", "known_errors": ["Against 15 barriers of small molecules on Ru, Rh, Ir and NiAl, derived from measurements (three are those of functionals that match molecular beams, one of them RPBE), the mean absolute error was 0.41 eV (46% of the mean size) in rev-vdW-DF2, 0.50 (55%) in r²SCAN+rVV10, 0.35 (39%) in optB88-vdW and 0.16 (18%) in RPBE. On average rev-vdW-DF2 put the 7 from the gas 0.56 eV (77%) too low, the 5 splittings on the surface 0.29 eV (31%) too low and the 3 recombinations 0.28 eV (22%) too high. In rev-vdW-DF2, 29 differences between them of over 0.2 eV (0.87 on average) were 58% off, and 86% had the right sign. So rev-vdW-DF2 missed our pass mark (0.2 eV and 25%, with differences under 50% off and 85% right in sign). RPBE met it. Trends between faces are barely tested. No measured case had a halogen, a precursor or a large ligand, or was on Mo or a silicide.", "That check is of clean faces. Among spectators only two values were checked, water's binding among O on Ru and CO's barrier to burning among O on Rh (with 0.44 of a layer, against the measured 0.5), and the mean absolute error was 0.18 eV (20% of the mean size) in rev-vdW-DF2, 0.33 (37%) in r²SCAN+rVV10, 0.18 (21%) in optB88-vdW and 0.27 (30%) in RPBE. These are too few for a pass.", "A lower arrangement may exist. A fragment that is no step's reactant has seldom had such a start.", "Of 161 random states and tops on covered faces, a search twice as long from another seed found one lower by over 0.1 eV for 29 (18%), by 1.12 eV at most, and only a higher one for 25. It found one for 1 of the 2 that had none.", "In 14 random cases with no spin in the narrower cells, VASP's r²SCAN+rVV10 gave the saddles' heights over their two ends within 0.008 eV of this program's on average (1.0% of their mean size), and 0.04 eV at worst."], "outcome": "On the lowest proposed path DFT couldn't converge this step's saddle, so the barrier is only an estimate, which may be too high or too low. The top is no stationary point: DFT relaxed it with its reacting coordinates held where PET-MAD's path was highest, and with springs on any other bond within the adsorbate that was about to part. Its distances from the slab were held too, as a first relaxation slid away from that point or was otherwise unsound. ", "in_rev-vdW-DF2": {"apart": {"SiH3N(CH3)2*": "N to 1 Si"}, "at_the_top": {"bonds_to_the_slab_Å": {"Si10–Si(s)": [2.92]}, "own_bonds_Å": {"C1–N5": 1.48, "N5–C6": 1.45, "N5–Si10": 1.99, "Si10–H11": 1.48, "Si10–H12": 1.5, "Si10–H13": 1.48}, "bader_charge_e": 0.12, "bader_charges_e": {"C1": 0.32, "N5": -1.27, "C6": 0.34, "Si10": 2.6}, "work_function_eV": {"the_layer_alone": 5.29, "with_it": 4.96}, "wavenumbers_cm-1": "31 82 105 146 157 196 228 249 279 282 308 361 462 563 598 833 865 900 921 1026 1072 1101 1137 1191 1364 1399 1403 1438 1445 1455 2103 2229 2261 2849 2868 2889 2968 2999 3060", "to_the_nearest_spectators_Å": ["H2–F(l) 2.28", "H9–F(l) 2.35", "H7–F(l) 2.47"]}}, "notes": ["The clean face's top is no saddle.", "The two faces' tops are bound in unlike ways, so their difference includes a change of path.", "In RPBE the reactant lies above the free molecule at this structure, so barriers and rates from that state mean little there."], "doubts": ["Some of these results are doubtful; see the notes after them."], "notes_on_the_results": {"doubts": ["SiH3N(CH3)2* on the clean face has a pose 0.61 eV lower in rev-vdW-DF2 that counts as broken, though its Si–H distance is only 2.02 Å, so its energy depends on where a bond is taken to end.", "In rev-vdW-DF2 1 of 5 starts of SiH3N(CH3)2* on the clean face didn't stay as they were. The lowest of those became SiH2N(CH3)2* + H*, 0.61 eV below the given state, which may be short-lived.", "On PET-MAD 19 of 112 starts of SiH3N(CH3)2* on the clean face broke up, so it may split as it lands. Its state is only the lowest that stayed whole."]}, "run_times": ["a search for a fragment's layers with the learned potential PET-MAD (144 atoms): 4,819 s on 16 vCPUs (AMD EPYC).", "anneals by molecular dynamics, and relaxations with a learned potential, and not DFT (120 atoms): 139 s on one shared H100.", "relaxations with a learned potential, and not DFT (120 atoms): 2 s on one shared H100.", "rev-vdW-DF2 relaxation of a slab in our DFT code, 4 runs (120 atoms): 153 to 298 s each on 16 vCPUs (AMD EPYC).", "rev-vdW-DF2 single point on a slab in our DFT code, with a search for lower electronic states, 4 runs (120 to 133 atoms): 55 to 695 s each on 16 vCPUs (AMD EPYC).", "a search for a fragment's poses with the learned potential PET-MAD (109 atoms): 1,099 s on 16 vCPUs (AMD EPYC).", "a search for a step's saddles with the learned potential PET-MAD, 2 runs (109 to 133 atoms): 5,318 to 5,932 s each on 16 vCPUs (AMD EPYC).", "a search for a fragment's poses among spectators with the learned potential PET-MAD (133 atoms): 729 s on 16 vCPUs (AMD EPYC).", "rev-vdW-DF2 search for a saddle and its ends in our DFT code, with the learned potential PET-MAD choosing the steps, 2 runs (133 atoms): 3,186 to 7,672 s each on 16 vCPUs (AMD EPYC, Intel Xeon).", "r²SCAN+rVV10 single point on a slab in our DFT code, with a search for lower electronic states, 2 runs (120 to 133 atoms): 228 to 240 s each on 16 vCPUs (AMD EPYC).", "optB88-vdW single point on a slab in our DFT code, with a search for lower electronic states, 2 runs (120 to 133 atoms): 57 to 74 s each on 16 vCPUs (AMD EPYC).", "RPBE single point on a slab in our DFT code, with a search for lower electronic states, 2 runs (120 to 133 atoms): 41 to 57 s each on 16 vCPUs (AMD EPYC).", "rev-vdW-DF2 relaxation of a held top in our DFT code, with the learned potential PET-MAD choosing the steps (133 atoms): 211 s on 16 vCPUs (AMD EPYC).", "rev-vdW-DF2 force constants of an adsorbate by finite differences in our DFT code, 3 runs (133 atoms): 603 to 1,993 s each on 16 vCPUs (AMD EPYC, Intel Xeon)."]}